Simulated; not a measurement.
{"formula": "Li4RhHfO6", "space_group": "C2", "property": "refractive index and optical absorption", "method": {"name": "r²SCAN by independent particles, moved to HSE06's gap, without excitons, local fields, phonons or spin–orbit coupling", "program": "dft", "known_error": "We have no test on magnets, and in our tests on 54 other crystals with direct gaps over 1.2 eV, it missed the refractive index measured below the gap by 3% on average."}, "notes": ["The onsets share the error of HSE06's gap. In our one test on a magnet of a 4d or 5d metal HSE06's gap was about 2 eV wider than the measured one, and in 44 magnetic insulators of 3d metals it missed by 0.7 eV on average.", "Coordinates of k are in the reciprocal axes of the conventional cell.", "The remaining notes are on the crystal's structure and ground state.", "The magnetic orders were compared without spin–orbit coupling, which is strong on Rh, and can change which is lowest.", "r²SCAN can choose the wrong magnetic order, or give one to a crystal that really has none."], "caution": "Some of these results are doubtful; see the notes after them.", "structure": {"cell": {"a": 5.163, "b": 8.975, "c": 5.158, "beta": 108.72}, "sites": [["Li", "2a", 0, 0, 0], ["Li", "2a", 0, 0.3132, 0], ["Li", "2a", 0, 0.6839, 0], ["Li", "2b", 0, 0.1611, 0.5], ["Rh", "2b", 0, 0.8281, 0.5], ["Hf", "2b", 0, 0.4981, 0.5], ["O", "4c", 0.2338, 0.6658, 0.7428], ["O", "4c", 0.2429, 0.8326, 0.2668], ["O", "4c", 0.2423, 0.9863, 0.7355]], "relaxed_in": "r²SCAN", "starting_structure": "a calculated one from the Open Quantum Materials Database"}, "values": {"refractive_index_at_long_wavelengths": 2.31, "electronic_permittivity": 5.32, "refractive_index_at_589_nm": 2.12, "refractive_index_at_589_nm_by_polarisation": {"at 25° from c": 1.63, "at 38° from b": 1.93, "at 44° from a": 2.76}, "birefringence_at_long_wavelengths": 0.332, "birefringence_at_589_nm": 1.129, "abbe_number": null, "onset_of_direct_absorption_at_1_per_μm_eV": 1.77, "onset_above_band_gap_eV": 0.05, "onset_of_direct_absorption_at_10_per_μm_eV": 1.86, "direct_absorption_at_589_nm_per_μm": 30, "efficiency_of_an_ideal_solar_cell_0.5_μm_thick_by_direct_absorption_percent": 18.8}, "ground_state": {"method": "r²SCAN", "program": "dft", "energy_above_hull_meV_per_atom": 29, "magnetic_order": "ferromagnetic", "kind_of_order_is_decided_in_this_method": false}, "notes_on_the_results": {"notes": ["Every transition is moved up by 1.46 eV, which makes the least direct gap 1.77 eV, as in HSE06. The band gap in HSE06 is 1.72 eV, and without phonons nothing is absorbed between the two.", "The transition across r²SCAN's least direct gap, at a point near k = (0.47, 0.41, −0.1), is weak: its Kane energy 2|p|²/m is 0.01 eV, as a mean over polarisations. No transition at that point up to 3.0 eV higher has a mean Kane energy of 1 eV. But absorption is strong just above that gap, so the transition across the least direct gap doesn't describe the edge.", "The polarisations' onsets lie close together: their spread, from where one reaches 1 per μm to where all do, is 0.02 eV.", "Up to 9 eV, the mean ε₂, smoothed by 0.1 eV, has 6 peaks, of which the lowest in energy and the most prominent are 6.4 at 2.0 eV, 2.0 at 3.4 eV, 6.6 at 6.3 eV and 4.1 at 8.8 eV.", "Light of 589 nm lies above the direct gap, so the index there is the real part of a complex one, which we haven't tested and which can change fast with the wavelength. The mean index doesn't rise from 656 nm to 486, where it is 3.20 and 1.90, so it has no Abbe number.", "Sunlight (AM1.5G) offers 21.9 mA/cm² above the band gap of 1.72 eV, of which a film 500 nm thick on a mirror, with no reflection at its front, absorbs 14.5 by direct transitions. With only the radiative loss of a perfect absorber with that gap, a film's efficiency would be 18.8%. That is as uncertain as the absorption near the edge.", "The shift exceeds the gap that it corrects, so the strength of the absorption near the edge is uncertain. Where that absorption is strong, the index is uncertain too, even at long wavelengths. In a magnet one shift for all transitions is crude, and those within an ion's own shell, which colour many such crystals, are missing. Its magnetic order, with its orbitals, has less symmetry than the given structure, and so adds to any difference between polarisations. Domains, or warmth, would average that part out.", "HSE06 can hold up moments and open a false gap in a compound of a 4d or 5d metal that is really a metal, as many ruthenates and molybdates are.", "The remaining notes are on the crystal's structure and ground state.", "The magnetic order is undecided, since an order that lay near or below parallel spins in rougher runs has no final run on this structure.", "A distortion to a lower symmetry strains the crystal by up to 0.3% and shifts atoms by up to 0.04 Å, which is averaged out in the structure that is given.", "Without a U, the gap in r²SCAN of a compound with moments on an open d shell can be several times too narrow."]}, "run_times": {"this_property": ["HSE06 single point with band energies (12 atoms, 4×4×4 k-mesh, bands at 6 k-points, spin-polarised): 53 s on 16 vCPUs (Intel Xeon).", "r²SCAN single point with independent-particle optics (12 atoms, 7×7×7 k-mesh, 85 bands, k·p interpolation between the k-points, spin-polarised): 93 s on 16 vCPUs (Intel Xeon).", "r²SCAN single point with independent-particle optics (12 atoms, 7×7×7 k-mesh, 1 k-point for the optics, 24 empty bands, spin-polarised): 85 s on 16 vCPUs (Intel Xeon).", "Together these used 62 vCPU-minutes."]}}